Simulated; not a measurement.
{"formula": "BaSr2Sc2O6", "space_group": "I4/mmm", "property": "elastic stiffness", "method": {"name": "r²SCAN, from the stresses under strains of about 1% with the atoms relaxed, at 0 K", "program": "dft", "known_error": "In our tests of r²SCAN on semiconductors and insulators without moments, the bulk modulus was typically 6% from the measured one (167 crystals), and the shear modulus 4%, mostly too high (57)."}, "notes": ["The constants are the independent ones, in Voigt's notation, with x along a and y in the plane of a and b.", "The first three moduli are a polycrystal's, as Hill's means of Reuss's and Voigt's bounds, and they give the sound speeds and the Debye temperature. The hydrostatic bulk modulus is a single crystal's, in the limit of zero pressure. The minimum conductivity is Cahill's estimate of what vibrations alone would carry in the same solid fully disordered, at high temperature, and isn't the crystal's.", "An elastically stable crystal can still have unstable vibrations.", "The remaining notes are on the crystal's structure and ground state.", "The gap in r²SCAN is typically 20 to 30% too narrow, by our tests."], "structure": {"cell": {"a": 4.098, "c": 20.676}, "sites": [["Ba", "2a", 0, 0, 0], ["Sr", "4e", 0, 0, 0.1824], ["Sc", "4e", 0, 0, 0.3924], ["O", "4e", 0, 0, 0.2989], ["O", "8g", 0, 0.5, 0.0895]], "relaxed_in": "r²SCAN", "starting_structure": "a calculated one from the Open Quantum Materials Database"}, "values": {"bulk_modulus_GPa": 108, "shear_modulus_GPa": 48.0, "young_modulus_GPa": 125, "poisson_ratio": 0.31, "elastically_stable": true, "elastic_constants_GPa": {"C11": 152, "C12": 108, "C13": 67.0, "C33": 184, "C44": 50.0, "C66": 80.0}, "density_g_per_cm3": 4.77, "hydrostatic_bulk_modulus_GPa": 108, "bulk_modulus_bounds_GPa": [108, 108], "shear_modulus_bounds_GPa": [43.6, 52.4], "universal_anisotropy_index": 1.0, "bulk_over_shear_modulus": 2.25, "young_moduli_along_x_y_z_GPa": [72.6, 72.6, 150], "linear_compressibilities_along_x_y_z_per_TPa": [3.01, 3.01, 3.24], "longitudinal_sound_speed_km_per_s": 6.01, "transverse_sound_speed_km_per_s": 3.17, "mean_sound_speed_km_per_s": 3.55, "debye_temperature_K": 421, "minimum_lattice_thermal_conductivity_W_per_m_K": 1.1}, "ground_state": {"method": "r²SCAN", "program": "dft", "energy_above_hull_meV_per_atom": 55, "magnetic_order": "none"}, "run_times": {"this_property": ["r²SCAN relaxation in a fixed cell for the elastic constants, 2 runs (11 atoms, 100 k-points, 5 steps): 6 to 10 s each on 16 vCPUs (AMD EPYC).", "r²SCAN relaxation in a fixed cell for the elastic constants, 3 runs (11 atoms, 100 k-points): from 11 s (2 steps) to 25 s (5 steps) on 4 vCPUs (AMD EPYC), summing to 59 s.", "Together these used 8.2 vCPU-minutes."]}}